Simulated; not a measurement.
{"material": "amorphous In₁₀Ge₅S₈₅", "family": "infrared chalcogenide glasses", "design": {"base": "S", "second": "Ge", "second_percent": 5, "third": "In", "third_percent": 10, "fourth": null, "fourth_percent": 0}, "nominal_atomic_percent": {"Ge": 5.0, "In": 10.0, "S": 85.0}, "method": "One cell of this glass, which learned potentials quenched from the melt and DFT then relaxed. One cell's values scatter about the glass's. The melts were cooled under a load, which was chosen to bring six trial glasses near their measured densities. So fast a quench leaves more disorder than a real glass has, and the composition may really crystallise or unmix. VASP then calculated the cells in r²SCAN+rVV10 at one k-point, without spin. A cell counts as relaxed if no force is over 0.15 eV/Å. A learned potential proposes how the ions follow a strain or a field, and directions in which it slides are pinned. That can leave one cell's modulus a fifth too high. The moduli are Voigt's averages, an upper bound. Neighbours are counted within 0.4 Å of the sum of their covalent radii but not across four-membered rings, and their means are over the atoms. The mean bond length averages each kind of bond's median. The formation energy is from the elements' crystals and molecules, whose runs had their own cutoff and k-meshes, with no correction. The electrons' responses are plain r²SCAN's. The spectrum is of independent electrons on a finer mesh, with the empty bands raised by HSE06's shift. Tauc's line is fitted where α is 100,000 to 400,000 per cm. The index is at 1550 nm, from that spectrum alone. The index leaves out the defects' absorption, below the Tauc gap or under 0.25 eV in r²SCAN. A nearly gapless cell's index can be a fifth from the others'.", "check_against_measurements": {"summary": "Against measurements on chalcogenide films and glasses, this method's mean error, and its root-mean-square error in a change, were: density 3% low and 4% (32 cases, and 1 with no value); Young's modulus 14% low and 20% (32 cases); index 7% high and 11% (18 cases); dielectric constant κ 4% high and 24% (8 cases, and 2 with no value); Tauc gap 22% low and 29% (27 cases). Over amorphous materials of all sorts, they were 1% high and 2% for 50 bond lengths, and 1% high and 13% for 53 coordination numbers. Between like materials the Tauc gap did no better than predicting no change. There were too few cases to judge dielectric constant κ. No formation energy or thermal conductivity was compared.", "properties": {"density": {"bar": "met", "least_change_taken_as_resolved": "10%"}, "Young's modulus": {"bar": "missed, with an error in a change of 20%, against a bar of 13% and 44% for predicting no change", "least_change_taken_as_resolved": "22%"}, "refractive index": {"bar": "missed, with an error in a change of 11%, against a bar of 3.5% and 22% for predicting no change", "least_change_taken_as_resolved": "13%"}, "mean bond length": {"bar": "missed, with an error in a change of 2.7% among films, against a bar of 2% and 22% for predicting no change", "least_change_taken_as_resolved": "4%"}, "mean coordination number": {"bar": "missed, with an error in a change of 13% (15% among films), against a bar of 10% and 69% for predicting no change", "least_change_taken_as_resolved": "17%"}}, "failed": {"Tauc gap, between like materials": "an error in a change of 29%, against a bar of 9% and 24% for predicting no change"}}, "atoms_in_the_cell": {"Ge": 5, "In": 10, "S": 85}, "density_g_per_cm3": 2.599, "youngs_modulus_gpa": 11.605, "mean_coordination": 2.4, "mean_bond_length_angstrom": 2.25, "formation_energy_ev_per_atom": -0.124, "bulk_modulus_gpa": 10.212, "shear_modulus_gpa": 4.427, "failures": [], "structure_from_the_learned_potential": {"cubic_cell_side_angstrom": 13.889, "positions_angstrom": {"Ge": [[11.243, 8.665, 13.044], [11.187, 11.797, 0.567], [11.754, 3.421, 0.574], [3.041, 11.896, 8.01], [0.181, 2.094, 12.242]], "In": [[1.138, 13.763, 5.559], [12.869, 2.789, 3.949], [0.66, 4.596, 9.707], [13.814, 8.76, 4.261], [1.657, 1.123, 9.084], [13.407, 11.794, 8.304], [12.948, 6.889, 1.355], [1.754, 3.752, 5.63], [1.961, 1.664, 2.776], [10.113, 8.984, 2.31]], "S": [[9.949, 13.475, 1.354], [10.949, 3.551, 2.605], [12.892, 12.398, 13.044], [11.678, 8.745, 7.114], [8.875, 7.853, 10.914], [4.31, 5.149, 1.804], [4.53, 4.139, 3.574], [2.913, 1.538, 5.137], [9.657, 8.883, 7.12], [12.749, 11.029, 11.546], [3.982, 7.676, 8.674], [7.25, 13.598, 6.996], [12.518, 10.425, 6.261], [4.754, 8.996, 7.286], [10.902, 7.919, 10.939], [6.652, 9.659, 0.966], [9.03, 0.256, 13.495], [8.963, 8.633, 5.182], [13.334, 8.763, 13.643], [5.006, 10.774, 8.243], [6.939, 5.501, 12.591], [13.262, 3.678, 6.176], [1.376, 8.688, 7.543], [0.158, 8.003, 9.239], [10.401, 1.098, 4.75], [2.266, 11.608, 5.947], [1.569, 11.152, 9.502], [5.652, 0.184, 5.809], [12.86, 3.088, 10.693], [13.649, 0.297, 7.585], [11.599, 11.755, 10.022], [6.35, 13.727, 2.61], [10.206, 7.243, 0.518], [9.364, 2.386, 6.033], [3.786, 0.001, 8.532], [5.8, 2.865, 9.858], [13.725, 0.359, 3.489], [6.936, 6.149, 5.056], [8.776, 1.595, 10.483], [13.005, 5.023, 13.662], [6.369, 1.193, 4.17], [4.394, 8.225, 12.586], [0.93, 10.676, 3.06], [10.718, 13.18, 5.654], [1.202, 0.355, 11.381], [1.839, 3.287, 13.375], [2.849, 9.435, 11.988], [11.635, 10.933, 2.544], [2.592, 8.401, 1.614], [6.88, 6.333, 7.096], [3.097, 11.123, 13.153], [10.501, 2.429, 7.728], [9.965, 3.405, 13.073], [8.572, 2.175, 0.045], [5.98, 6.384, 1.642], [7.64, 4.584, 7.811], [3.721, 5.238, 5.101], [12.888, 1.512, 0.169], [9.876, 10.457, 13.256], [0.995, 3.881, 2.913], [7.686, 9.707, 2.682], [8.9, 6.616, 4.695], [1.392, 7.047, 2.597], [7.924, 11.732, 6.551], [4.322, 12.402, 12.154], [6.94, 11.665, 0.279], [6.268, 11.628, 12.279], [2.326, 3.403, 8.365], [3.446, 0.652, 1.133], [4.401, 13.164, 2.329], [2.823, 9.9, 2.995], [9.93, 0.871, 8.946], [11.852, 7.419, 3.561], [13.201, 6.337, 8.551], [9.215, 11.969, 4.952], [6.802, 1.098, 10.193], [1.992, 5.825, 11.462], [3.731, 4.899, 11.309], [5.975, 3.331, 7.887], [8.499, 5.818, 11.374], [1.074, 7.394, 6.09], [3.48, 2.968, 12.314], [5.837, 8.559, 11.176], [5.624, 7.08, 9.772], [7.453, 5.303, 0.754]]}}, "structure_relaxed_by_dft": {"cubic_cell_side_angstrom": 13.937, "positions_angstrom": {"Ge": [[11.215, 8.623, 13.132], [11.228, 11.812, 0.452], [11.911, 3.439, 0.55], [2.998, 11.839, 7.922], [0.355, 2.12, 12.338]], "In": [[1.127, 13.825, 5.601], [12.904, 2.728, 3.967], [0.638, 4.509, 9.663], [13.633, 9.351, 4.025], [1.708, 1.042, 9.118], [13.404, 11.858, 8.342], [12.786, 6.887, 1.442], [1.753, 3.78, 5.622], [1.989, 1.647, 2.784], [10.07, 9.053, 2.429]], "S": [[9.912, 13.441, 1.293], [11.079, 3.679, 2.563], [12.851, 12.466, 12.933], [11.696, 8.876, 7.069], [8.905, 7.716, 10.976], [4.336, 5.111, 2.015], [4.547, 4.219, 3.829], [2.926, 1.538, 5.156], [9.688, 9.007, 7.188], [12.788, 10.98, 11.532], [3.886, 7.688, 8.774], [7.263, 13.72, 6.969], [12.463, 10.596, 6.214], [4.65, 8.867, 7.264], [10.938, 7.729, 11.082], [6.742, 9.685, 0.898], [8.906, 0.27, 13.594], [8.882, 8.723, 5.306], [13.285, 8.802, 13.803], [4.97, 10.716, 8.055], [6.87, 5.487, 12.722], [13.301, 3.665, 6.215], [1.238, 8.762, 7.344], [0.318, 7.909, 9.067], [10.461, 1.214, 4.743], [2.17, 11.584, 5.869], [1.551, 11.098, 9.448], [5.666, 0.219, 5.775], [12.963, 3.053, 10.837], [13.672, 0.328, 7.652], [11.562, 11.548, 9.982], [6.411, 13.77, 2.591], [10.169, 7.258, 0.646], [9.44, 2.416, 6.107], [3.79, 13.814, 8.45], [5.783, 2.578, 9.821], [13.795, 0.327, 3.475], [6.974, 6.118, 5.25], [8.858, 1.553, 10.535], [13.113, 5.107, 13.717], [6.386, 1.203, 4.112], [4.239, 8.359, 12.751], [1.18, 10.895, 2.712], [10.811, 13.307, 5.549], [1.424, 0.402, 11.509], [1.953, 3.455, 13.488], [2.768, 9.726, 12.3], [11.648, 11.018, 2.511], [2.681, 8.145, 1.778], [6.873, 6.171, 7.3], [3.25, 11.432, 13.327], [10.591, 2.415, 7.79], [10.169, 3.31, 13.054], [8.708, 2.247, 0.081], [5.981, 6.377, 1.748], [7.706, 4.446, 7.982], [3.707, 5.35, 5.319], [13.15, 1.545, 0.251], [9.877, 10.436, 13.281], [1.032, 3.899, 2.988], [7.628, 9.764, 2.696], [8.896, 6.713, 4.838], [1.2, 7.224, 2.759], [8.016, 11.882, 6.527], [4.504, 12.577, 12.202], [6.983, 11.7, 0.282], [6.386, 11.662, 12.296], [2.362, 3.333, 8.36], [3.553, 0.741, 1.093], [4.456, 13.237, 2.237], [2.953, 9.951, 2.766], [10.009, 0.841, 8.993], [11.847, 7.595, 3.707], [13.319, 6.296, 8.383], [9.246, 12.143, 4.897], [6.915, 0.927, 10.304], [2.098, 5.823, 11.31], [3.739, 4.754, 11.091], [6.19, 3.027, 7.88], [8.382, 5.71, 11.439], [0.854, 7.662, 5.8], [3.694, 3.215, 12.591], [5.695, 8.652, 11.336], [5.486, 7.163, 9.945], [7.426, 5.298, 0.843]]}}, "run_times": ["melt and quench on a learned NEP in LAMMPS, and an anneal on PET-MAD-S 1.6, 6 runs (100 atoms): 1,281 to 1,359 s each on 4 vCPUs (AMD EPYC).", "r²SCAN+rVV10 relaxation in VASP, 6 runs (100 atoms): 822 to 2,643 s each on 16 vCPUs (AMD EPYC, Intel Xeon).", "r²SCAN response to a field in VASP (100 atoms): 5,859 s on 16 vCPUs (AMD EPYC).", "r²SCAN+rVV10 force constants in VASP (100 atoms): 1,350 s on 16 vCPUs (AMD EPYC).", "r²SCAN+rVV10 elastic constants in VASP, 5 runs (100 atoms): 1,078 to 1,890 s each on 16 vCPUs (AMD EPYC, Intel Xeon).", "HSE06 levels in VASP, 4 runs (100 atoms): 189 to 843 s each on 16 vCPUs (AMD EPYC).", "r²SCAN optical spectrum in VASP, 4 runs (100 atoms): 737 to 1,209 s each on 16 vCPUs (AMD EPYC, Intel Xeon).", "r²SCAN response to a field in VASP, with no result, 3 runs: 101 to 206 s each on 16 vCPUs (AMD EPYC, Intel Xeon).", "r²SCAN+rVV10 elastic constants in VASP, with no result: 1,763 s on 16 vCPUs (AMD EPYC)."]}